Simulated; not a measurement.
{"formula": "Co2Pt3Cu", "space_group": "P4/mmm", "property": "electric field gradients and quadrupole couplings", "method": {"name": "r²SCAN", "program": "dft", "known_error": "These runs use the DFT code's usual PAW data, as the ground state did."}, "notes": ["The gradients are for atoms at rest. Vzz is the tensor's principal value of largest size. A coupling is the size of eQVzz/h, for the isotope's tabulated quadrupole moment Q (Stone, IAEA, INDC(NDS)-0833, 2021). A site's number counts its element's sites in the structure's order.", "Spin–orbit coupling is left out, which can move the gradients at and beside Pt. In our tests it moved some heavy elements' by next to nothing, and Bi's in Bi₂Se₃ by over half.", "The gradients are those of the magnetic state, whose order, uneven filling of the orbitals or slight distortion can give a site a gradient or an asymmetry that the structure's symmetry forbids. Where it makes a site's atoms differ, the largest is given. An NQR line leaves out the hyperfine field of that order, which would split it.", "The remaining notes are on the crystal's structure and ground state.", "r²SCAN puts the magnetic metals Cr, Fe and Co too low in energy beside many of their compounds, so one that has been made can seem unstable, most of all where that element is among its competing phases.", "r²SCAN can give a metal moments that are too large, or that the real one lacks, and can choose the wrong order."], "caution": "Some of these results are doubtful; see the notes after them.", "structure": {"cell": {"a": 2.704, "c": 10.981}, "sites": [["Co", "2g", 0, 0, 0.1688], ["Pt", "1c", 0.5, 0.5, 0], ["Pt", "2h", 0.5, 0.5, 0.3316], ["Cu", "1b", 0, 0, 0.5]], "relaxed_in": "r²SCAN", "starting_structure": "a calculated one from the Alexandria database"}, "values": {"sites": {"Co": {"Vzz_1e21_V_per_m2": -5.88, "asymmetry": 0.0, "isotope": "59Co", "quadrupole_coupling_size_MHz": 59.7, "highest_NQR_line_MHz": 12.8}, "Pt1": {"Vzz_1e21_V_per_m2": 7.42, "asymmetry": 0.0, "Vzz_axis": "along c"}, "Pt2": {"Vzz_1e21_V_per_m2": 10.6, "asymmetry": 0.0, "Vzz_axis": "along c"}, "Cu": {"Vzz_1e21_V_per_m2": 0.03}}}, "ground_state": {"method": "r²SCAN", "program": "dft", "energy_above_hull_meV_per_atom": 1, "magnetic_order": "ferromagnetic"}, "notes_on_the_results": {"notes": ["By Löwdin's projections in the DFT code, Pt1's d orbitals hold 9.03 electrons, and dxy + dx²−y² − (dxz + dyz)/2 − dz² is −0.06, with z along the axis of Vzz; Pt2's d orbitals hold 9.08 electrons, and dxy + dx²−y² − (dxz + dyz)/2 − dz² is −0.08, with z along the axis of Vzz. These counts move charge from anions to cations, so they compare only between sites with like neighbours, and to about 0.03 electron. A positive imbalance makes Vzz more positive, but uneven p orbitals, which aren't counted, often outweigh it.", "The gradient at Pt1 and Pt2 is what is left of large parts that cancel.", "At Co and Cu, a coarser mesh of k-points may change the gradient by up to a quarter, or by 0.04 × 10²¹ V/m² where it is small.", "We haven't compared a gradient at Pt1 and Pt2 with measurement, so the known error doesn't cover it.", "At Cu the asymmetry comes out as 0.00, and 63Cu's coupling and highest NQR line as 0.152 and 0.076 MHz. Only Vzz is given as a value, and it shows only that the gradient is near zero, since in a metal so small a one may be mostly the k-mesh's noise."]}, "run_times": {"this_property": ["r²SCAN single point with electric field gradients (6 atoms, 4,840 k-points, spin-polarised): 73 s on 16 vCPUs (Intel Xeon).", "r²SCAN single point with electric field gradients on a coarser k-mesh as a check (6 atoms, 2,312 k-points, spin-polarised): 71 s on 4 vCPUs (Intel Xeon).", "r²SCAN single point (6 atoms, 1,296 k-points, spin-polarised): 62 s on 4 vCPUs (AMD EPYC).", "Together these used 28 vCPU-minutes."]}}